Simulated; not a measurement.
{"formula": "RbIF8", "space_group": "P4/nmm", "property": "refractive index and optical absorption", "method": {"name": "r²SCAN by independent particles, moved to HSE06's gap, without excitons, local fields, phonons or spin–orbit coupling", "program": "dft", "known_error": "In our tests on 54 crystals with direct gaps over 1.2 eV, it missed the refractive index measured below the gap by 3% on average, while Abbe numbers were about a quarter too high, and absorption near the edge was often only half the measured."}, "notes": ["If p, d or f levels of I form a band edge, spin–orbit coupling mixes them, which can brighten a weak or forbidden transition, though not one that parity forbids, and can shrink the spread between polarisations.", "The onsets share the error of HSE06's gap. In our tests on 150 semiconductors to which it gave 1 to 4 eV, HSE06 missed the measured gap by 0.3 eV on average, and was up to about 1 eV too narrow in ionic ones.", "The remaining notes are on the crystal's structure and ground state.", "The gap of a halide in r²SCAN is typically 25 to 35% too narrow, by our tests."], "values": {"refractive_index_at_long_wavelengths": 1.51, "electronic_permittivity": 2.28, "refractive_index_at_589_nm": 1.52, "refractive_index_at_589_nm_by_polarisation": {"across c": 1.54, "along c": 1.5}, "birefringence_at_long_wavelengths": 0.039, "birefringence_at_589_nm": 0.042, "abbe_number": 48, "onset_of_direct_absorption_at_1_per_μm_eV": 4.77, "onset_above_band_gap_eV": 0.81, "onset_of_direct_absorption_at_10_per_μm_eV": 5.12, "direct_absorption_at_589_nm_per_μm": 0, "efficiency_of_an_ideal_solar_cell_0.5_μm_thick_by_direct_absorption_percent": 0.0}, "structure": {"origin_choice": 2, "cell": {"a": 7.538, "c": 5.058}, "sites": [["Rb", "2a", 0.75, 0.25, 0], ["I", "2c", 0.25, 0.25, 0.3869], ["F", "8i", 0.25, 0.0356, 0.5878], ["F", "8j", 0.099, 0.099, 0.1788]], "relaxed_in": "r²SCAN", "starting_structure": "a guess, made by putting other elements into another crystal's structure, and relaxing or resizing it with learned potentials"}, "ground_state": {"method": "r²SCAN", "program": "dft", "energy_above_hull_meV_per_atom": 0, "magnetic_order": "none"}, "notes_on_the_results": {"notes": ["Every transition is moved up by 1.50 eV, which makes the least direct gap 3.99 eV, as in HSE06. The band gap in HSE06 is 3.96 eV, and without phonons nothing is absorbed between the two.", "The transition across r²SCAN's least direct gap, at Γ, is forbidden or nearly so: its Kane energy 2|p|²/m is under 0.01 eV. No transition at that point up to 3.0 eV higher has a mean Kane energy of 1 eV.", "Direct absorption that is under 1 per μm, but can still matter in a thick piece, begins at the least direct gap of 3.99 eV.", "Some polarisation reaches 1 per μm at 4.76 eV, and at 5.03 eV all of them do, a spread of 0.26 eV. By axis, it is first reached at 4.76 eV across c and 5.03 eV along c.", "Up to 11 eV, the mean ε₂, smoothed by 0.1 eV, has peaks of 1.3 at 5.5 eV, 1.3 at 9.9 eV and 4.4 at 10.5 eV."]}, "run_times": {"this_property": ["HSE06 single point with band energies (20 atoms, 45 k-points, bands at 5 k-points): 32 s on 16 vCPUs (Intel Xeon).", "r²SCAN single point with independent-particle optics (20 atoms, 54 k-points, 144 bands, k·p interpolation between the k-points): 1.8 min on 4 vCPUs (Intel Xeon).", "r²SCAN single point with independent-particle optics (20 atoms, 54 k-points, 1 k-point for the optics, 29 empty bands): 21 s on 4 vCPUs (Intel Xeon).", "Together these used 17 vCPU-minutes."]}}